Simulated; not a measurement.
{"formula": "BaMg2Sn4", "space_group": "Immm", "property": "orbital make-up of the electronic states", "method": {"name": "r²SCAN, with Löwdin's projections of the states", "program": "our DFT code", "known_error": "In our tests on 61 crystals, our DFT code and VASP agreed within 0.05 eV on a centre and 1 point on a share nine times in ten, but another choice of orbitals often changes a share by 10 to 60% of itself, and typically moves a centre by 0.1 eV, or by 0.3 for an early metal's d and 0.7 for a metal's p."}, "notes": ["Our DFT code projects the states on free atoms' orbitals, made orthogonal by Löwdin's method, and our own script averages over energy, so counts and shares are approximate.", "A shell's centre is the mean energy of the middle 80% of its filled states, over all its element's atoms, and its marks are the means around their 10% and 90% points. Its count includes its share of the bonds, so a formally empty shell has one too.", "Energies are from the Fermi level, and states are counted down to −17 eV. A shell may have gaps between its marks, so its centre is a mean and needn't be a level. Weight in a distant band can pull a mark far out, and the centre too.", "Densities of states are of both spins, and are converged to about 5%, except beside narrow peaks and in dips. Those at the Fermi level are averaged over about 0.1 eV, so beside a steep edge they take in its tail.", "The rest of the states lies in shells that aren't named, such as most elements' outer s, or in no orbital, as between the atoms. Most metals' empty p shells aren't projected on, so their neighbours' counts and shares take in part of that weight.", "The empty d shell of Ba is projected on for the shares, and not for the counts.", "The d shell of Ba is wide enough to take in part of the neighbours' states, so its weight at the Fermi level can be too high.", "These states are calculated without spin–orbit coupling, which would split Ba 5p and Sn 5p.", "The remaining notes are on the crystal's structure and ground state.", "r²SCAN puts grey tin, the reference for Sn, about 0.1 eV per atom too far below white tin, the metal (against the real difference in Mehl et al., arXiv:2010.07168). So a metal's formation energy can be about 0.1 eV too high for each Sn atom, as our fit to measured intermetallics also finds, with a wide scatter. That changes its energy above the hull only where elemental Sn is a competing phase."], "structure": {"cell": {"a": 4.416, "b": 4.597, "c": 20.744}, "sites": [["Ba", "2a", 0, 0, 0], ["Mg", "4j", 0.5, 0, 0.1792], ["Sn", "4i", 0, 0, 0.4113], ["Sn", "4j", 0.5, 0, 0.3195]], "relaxed_in": "r²SCAN", "starting_structure": "a calculated one from the Alexandria database"}, "values": {"filled_shells": {"Ba 5p": {"electrons_per_atom": 6.0, "centre_eV": -14.35, "lower_mark_eV": -14.5, "upper_mark_eV": -14.2}, "Sn 5s": {"electrons_per_atom": 1.7, "centre_eV": -7.22, "lower_mark_eV": -9.5, "upper_mark_eV": -3.0}, "Sn 5p": {"electrons_per_atom": 3.3, "centre_eV": -2.46, "lower_mark_eV": -6.2, "upper_mark_eV": -0.7}}, "states_at_the_fermi_level_per_eV_per_atom": 0.26, "mean_states_per_eV_per_atom_in_ranges_from_the_fermi_level": {"−1.5 to 0 eV": 0.44, "−0.3 to 0 eV": 0.27, "0 to 0.3 eV": 0.27, "0 to 1.5 eV": 0.39}, "shares_at_the_fermi_level_percent": {"Sn 5p": 69, "Ba 5d": 17, "Sn 5s": 6, "the rest": 9}, "states_at_the_fermi_level_per_eV_per_atom_of_its_element": {"Ba 5d": 0.3, "Sn 5s": 0.029, "Sn 5p": 0.31}}, "ground_state": {"method": "r²SCAN", "program": "our DFT code", "energy_above_hull_meV_per_atom": 91, "magnetic_order": "none"}, "notes_on_the_results": {"notes": ["Within 1.5 eV of the Fermi level the density of states, per eV and atom and averaged over about 0.1 eV, is highest (0.62) at −1.30 eV. Within 1.5 eV of the Fermi level it is lowest (0.26) at −0.05 eV."]}, "run_times": {"this_property": ["Our DFT code, r²SCAN single point with density of states, 2 runs (7 atoms, 8×8×8 k-mesh, 15×15×15 k-mesh for the density of states): 36 s each on 16 vCPUs (AMD EPYC).", "Of these, the runs added for the analysis of the shells (methods run: r²SCAN) used 9.6 vCPU-minutes.", "Of these, the runs added for the analysis of the Fermi level (methods run: r²SCAN) used 9.6 vCPU-minutes.", "A calculation may also rest on runs that weren't added for it."]}}